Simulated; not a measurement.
{"formula": "Ta2Ni3S8", "space_group": "Pbam", "property": "band gap under pressure", "method": {"name": "r²SCAN, from cells of slightly less and more volume with the shape and atoms relaxed, at 0 K", "program": "dft", "known_error": "In our tests of r²SCAN on nine mostly stiff crystals without moments, the gap's dE/d ln V was on average 1.0 eV from the measured one and its dE/dP 7 meV per GPa, though a soft crystal's error per GPa can be many times that."}, "notes": ["The slopes leave out spin–orbit coupling, which can change them."], "caution": "Some of these results are doubtful; see the notes after them.", "values": {"gap_slope_with_pressure_meV_per_GPa": -23.3, "gap_slope_with_log_volume_eV": 0.74, "least_direct_gap_slope_with_log_volume_eV": 1.59, "hydrostatic_bulk_modulus_GPa": 31.8}, "structure": {"cell": {"a": 10.36, "b": 14.264, "c": 3.327}, "sites": [["Ni", "2a", 0, 0, 0], ["Ni", "4g", 0.1484, 0.2681, 0], ["Ta", "4h", 0.1888, 0.8742, 0.5], ["S", "4g", 0.015, 0.8455, 0], ["S", "4g", 0.2122, -0.0002, 0], ["S", "4h", 0.0788, 0.3604, 0.5], ["S", "4h", 0.2321, 0.7086, 0.5]], "relaxed_in": "r²SCAN", "starting_structure": "a measured one from the Crystallography Open Database"}, "ground_state": {"method": "r²SCAN", "program": "dft", "energy_above_hull_meV_per_atom": 0, "band_gap_eV": 0.71, "band_gap_with_spin_orbit_eV": 0.7, "magnetic_order": "none"}, "notes_on_the_results": {"notes": ["With 2% less and more volume (steps of 0.02 in ln V), and the shape and atoms relaxed, the pressure changes by +0.65 and −0.62 GPa, which is a bulk modulus of 31.8 GPa. Each 1% of volume changes a by 0.57%, b by 0.32% and c by 0.11%.", "The r²SCAN gap changes by −13 meV when squeezed and by +16 meV when stretched, so dE/d ln V is 0.74 eV and dE/dP is −23.3 meV per GPa.", "The least direct gap changes by −31 meV when squeezed and by +33 meV when stretched, so its dE/d ln V is 1.59 eV and its dE/dP is −49.9 meV per GPa.", "A slope of under 1 eV in the volume is within the method's error, so even its sign is unsure.", "The remaining notes are on the crystal's structure and ground state.", "At its size, the gap in r²SCAN is typically 20 to 40% too narrow, by our tests, and can be under half the real one."]}, "run_times": {"this_property": ["r²SCAN relaxation in a fixed cell, 6 runs (26 atoms, 84 k-points): from 20 s (2 steps) to 44 s (4 steps) on 16 vCPUs (AMD EPYC), summing to 3.1 min.", "r²SCAN single point with band energies, 3 runs (26 atoms, 60 k-points): from 16 s (bands at 30 k-points) to 18 s (bands at 31 k-points) on 16 vCPUs (AMD EPYC), summing to 50 s.", "Together these used 63 vCPU-minutes."]}}